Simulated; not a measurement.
{"series": "Core levels after adsorption of BCl3 on NHx-ended nitrides", "what_changes": "the nitride", "about": "These values are gathered from the members' own records, and the series may have further members that aren't given here. A pair of members is compared in the methods that have both. The methods disagree on it if two put it in opposite orders, each by more than any stated margin, and it's otherwise too close to tell if one is within that margin. Signs are counted likewise. A percentage is null where the mean size is within the margin. Agreement between methods doesn't show that they're right.", "quantities": [{"quantity": "B 1s binding energy from the clean face's vacuum level, in eV", "methods_and_checks": ["Plane-wave PAW DFT in VASP 6.6.1, as the difference of total energies with and without a core hole, corrected on a surface for the hole's periodic images. Each functional takes the same structure, which r²SCAN+rVV10 in our DFT code relaxed, mostly from a learned potential's proposal. Each element's binding energies are tied to one measured line, so the functionals' agreement on their size shows little, and it's their changes between members that test them. The runs have a frozen core, and on our test molecules r²SCAN's 2p shifts of Al, Si, P and S were on average 6 to 7% larger than all-electron PySCF's, by up to 0.6 eV, and some metals' were off by as large a share or more. A small shift whose initial- and final-state parts nearly cancel can be off by a larger one. A member with unlike atoms of an element gives the sort that its note names. Unless the quantity names an element, that atom can be of another element from one member to the next, as the one that binds comes first. Outside metals each face has its own zero, its vacuum level, so a change of binding energy between faces includes that of their potentials, and spectra wouldn't show it as it stands. Members can differ in their site and coverage, and their own records have the known errors."], "members": [{"member": "AlN(0001), with NH₂ on three in four of the top Al atoms and NH₃ on the rest", "note": "1s of B in BCl3, bonded to 3 Cl, and to N of the surface; its own record has a doubt; its sort is unchecked against measurements", "r²SCAN": 196.53, "HSE06": 196.45, "PBEsol": 196.61}, {"member": "β-Si₃N₄(0001) with 6.0 NH₂ and 6.0 NH per nm²", "note": "1s of B in BCl3, bonded to 3 Cl, and to N of the surface; its sort is unchecked against measurements", "r²SCAN": 196.57, "HSE06": 196.46, "PBEsol": 196.6}], "agreement": {"margin": 0.1, "all methods": {"on_each_member's_sign": {"agree": 2, "disagree": 0}, "on_each_pair's_order": {"agree": 0, "disagree": 0, "too_close_to_tell": 1}}, "HSE06 against r²SCAN": {"on_each_member's_sign": {"agree": 2, "disagree": 0}, "on_each_pair's_order": {"agree": 0, "disagree": 0, "too_close_to_tell": 1}, "mean_difference": -0.095, "mean_absolute_difference_as_percent_of_the_mean_size": 0.0, "mean_absolute_difference_in_changes_between_members_as_percent_of_their_mean_size": null}, "PBEsol against r²SCAN": {"on_each_member's_sign": {"agree": 2, "disagree": 0}, "on_each_pair's_order": {"agree": 0, "disagree": 0, "too_close_to_tell": 1}, "mean_difference": 0.055, "mean_absolute_difference_as_percent_of_the_mean_size": 0.0, "mean_absolute_difference_in_changes_between_members_as_percent_of_their_mean_size": null}}}, {"quantity": "shift from free BCl3's B bonded to 3 Cl, in eV", "methods_and_checks": ["Plane-wave PAW DFT in VASP 6.6.1, as the difference of total energies with and without a core hole, corrected on a surface for the hole's periodic images. Each functional takes the same structure, which r²SCAN+rVV10 in our DFT code relaxed, mostly from a learned potential's proposal. Each element's binding energies are tied to one measured line, so the functionals' agreement on their size shows little, and it's their changes between members that test them. The runs have a frozen core, and on our test molecules r²SCAN's 2p shifts of Al, Si, P and S were on average 6 to 7% larger than all-electron PySCF's, by up to 0.6 eV, and some metals' were off by as large a share or more. A small shift whose initial- and final-state parts nearly cancel can be off by a larger one. A member with unlike atoms of an element gives the sort that its note names. Unless the quantity names an element, that atom can be of another element from one member to the next, as the one that binds comes first. Outside metals each face has its own zero, its vacuum level, so a change of binding energy between faces includes that of their potentials, and spectra wouldn't show it as it stands. Members can differ in their site and coverage, and their own records have the known errors."], "members": [{"member": "AlN(0001), with NH₂ on three in four of the top Al atoms and NH₃ on the rest", "note": "1s of B in BCl3, bonded to 3 Cl, and to N of the surface; counted from free BCl3's B bonded to 3 Cl; its own record has a doubt; its sort is unchecked against measurements", "r²SCAN": -3.45, "HSE06": -3.53, "PBEsol": -3.37}, {"member": "β-Si₃N₄(0001) with 6.0 NH₂ and 6.0 NH per nm²", "note": "1s of B in BCl3, bonded to 3 Cl, and to N of the surface; counted from free BCl3's B bonded to 3 Cl; its sort is unchecked against measurements", "r²SCAN": -3.41, "HSE06": -3.52, "PBEsol": -3.38}, {"member": "TiN(111), with a full layer of NH in the places of the next N", "note": "1s of B in BCl3, bonded to 3 Cl, and to N of the surface; counted from free BCl3's B bonded to 3 Cl; its own record has a doubt; its sort is unchecked against measurements", "r²SCAN": -5.06, "RPBE": -5.01, "PBEsol": -4.93}], "agreement": {"margin": 0.1, "all methods": {"on_each_member's_sign": {"agree": 3, "disagree": 0}, "on_each_pair's_order": {"agree": 2, "disagree": 0, "too_close_to_tell": 1}}, "PBEsol against r²SCAN": {"on_each_member's_sign": {"agree": 3, "disagree": 0}, "on_each_pair's_order": {"agree": 2, "disagree": 0, "too_close_to_tell": 1}, "mean_difference": 0.08, "mean_absolute_difference_as_percent_of_the_mean_size": 2.0, "mean_absolute_difference_in_changes_between_members_as_percent_of_their_mean_size": 6.1}, "HSE06 against r²SCAN": {"on_each_member's_sign": {"agree": 2, "disagree": 0}, "on_each_pair's_order": {"agree": 0, "disagree": 0, "too_close_to_tell": 1}, "mean_difference": -0.095, "mean_absolute_difference_as_percent_of_the_mean_size": 2.8, "mean_absolute_difference_in_changes_between_members_as_percent_of_their_mean_size": null}}}, {"quantity": "Cl 2p3/2 binding energy from the clean face's vacuum level, in eV", "methods_and_checks": ["Plane-wave PAW DFT in VASP 6.6.1, as the difference of total energies with and without a core hole, corrected on a surface for the hole's periodic images. Each functional takes the same structure, which r²SCAN+rVV10 in our DFT code relaxed, mostly from a learned potential's proposal. Each element's binding energies are tied to one measured line, so the functionals' agreement on their size shows little, and it's their changes between members that test them. The runs have a frozen core, and on our test molecules r²SCAN's 2p shifts of Al, Si, P and S were on average 6 to 7% larger than all-electron PySCF's, by up to 0.6 eV, and some metals' were off by as large a share or more. A small shift whose initial- and final-state parts nearly cancel can be off by a larger one. A member with unlike atoms of an element gives the sort that its note names. Unless the quantity names an element, that atom can be of another element from one member to the next, as the one that binds comes first. Outside metals each face has its own zero, its vacuum level, so a change of binding energy between faces includes that of their potentials, and spectra wouldn't show it as it stands. Members can differ in their site and coverage, and their own records have the known errors."], "members": [{"member": "AlN(0001), with NH₂ on three in four of the top Al atoms and NH₃ on the rest", "note": "2p3/2 of Cl in BCl3, bonded to B; its own record has a doubt; its sort is unchecked against measurements", "r²SCAN": 202.99, "HSE06": 202.98, "PBEsol": 203.08}, {"member": "β-Si₃N₄(0001) with 6.0 NH₂ and 6.0 NH per nm²", "note": "2p3/2 of Cl in BCl3, bonded to B; its sort is unchecked against measurements", "r²SCAN": 203.12, "HSE06": 203.09, "PBEsol": 203.14}], "agreement": {"margin": 0.1, "all methods": {"on_each_member's_sign": {"agree": 2, "disagree": 0}, "on_each_pair's_order": {"agree": 0, "disagree": 0, "too_close_to_tell": 1}}, "HSE06 against r²SCAN": {"on_each_member's_sign": {"agree": 2, "disagree": 0}, "on_each_pair's_order": {"agree": 1, "disagree": 0}, "mean_difference": -0.02, "mean_absolute_difference_as_percent_of_the_mean_size": 0.0, "mean_absolute_difference_in_changes_between_members_as_percent_of_their_mean_size": 15.4}, "PBEsol against r²SCAN": {"on_each_member's_sign": {"agree": 2, "disagree": 0}, "on_each_pair's_order": {"agree": 0, "disagree": 0, "too_close_to_tell": 1}, "mean_difference": 0.055, "mean_absolute_difference_as_percent_of_the_mean_size": 0.0, "mean_absolute_difference_in_changes_between_members_as_percent_of_their_mean_size": 53.8}}}, {"quantity": "shift from free BCl3's Cl bonded to B, in eV", "methods_and_checks": ["Plane-wave PAW DFT in VASP 6.6.1, as the difference of total energies with and without a core hole, corrected on a surface for the hole's periodic images. Each functional takes the same structure, which r²SCAN+rVV10 in our DFT code relaxed, mostly from a learned potential's proposal. Each element's binding energies are tied to one measured line, so the functionals' agreement on their size shows little, and it's their changes between members that test them. The runs have a frozen core, and on our test molecules r²SCAN's 2p shifts of Al, Si, P and S were on average 6 to 7% larger than all-electron PySCF's, by up to 0.6 eV, and some metals' were off by as large a share or more. A small shift whose initial- and final-state parts nearly cancel can be off by a larger one. A member with unlike atoms of an element gives the sort that its note names. Unless the quantity names an element, that atom can be of another element from one member to the next, as the one that binds comes first. Outside metals each face has its own zero, its vacuum level, so a change of binding energy between faces includes that of their potentials, and spectra wouldn't show it as it stands. Members can differ in their site and coverage, and their own records have the known errors."], "members": [{"member": "AlN(0001), with NH₂ on three in four of the top Al atoms and NH₃ on the rest", "note": "2p3/2 of Cl in BCl3, bonded to B; counted from free BCl3's Cl bonded to B; its own record has a doubt; its sort is unchecked against measurements", "r²SCAN": -3.89, "HSE06": -3.91, "PBEsol": -3.79}, {"member": "β-Si₃N₄(0001) with 6.0 NH₂ and 6.0 NH per nm²", "note": "2p3/2 of Cl in BCl3, bonded to B; counted from free BCl3's Cl bonded to B; its sort is unchecked against measurements", "r²SCAN": -3.76, "HSE06": -3.8, "PBEsol": -3.73}, {"member": "TiN(111), with a full layer of NH in the places of the next N", "note": "2p3/2 of Cl in BCl3, bonded to B; counted from free BCl3's Cl bonded to B; its own record has a doubt; its sort is unchecked against measurements", "r²SCAN": -5.33, "RPBE": -5.33, "PBEsol": -5.21}], "agreement": {"margin": 0.1, "all methods": {"on_each_member's_sign": {"agree": 3, "disagree": 0}, "on_each_pair's_order": {"agree": 2, "disagree": 0, "too_close_to_tell": 1}}, "PBEsol against r²SCAN": {"on_each_member's_sign": {"agree": 3, "disagree": 0}, "on_each_pair's_order": {"agree": 2, "disagree": 0, "too_close_to_tell": 1}, "mean_difference": 0.0833, "mean_absolute_difference_as_percent_of_the_mean_size": 1.9, "mean_absolute_difference_in_changes_between_members_as_percent_of_their_mean_size": 5.7}, "HSE06 against r²SCAN": {"on_each_member's_sign": {"agree": 2, "disagree": 0}, "on_each_pair's_order": {"agree": 1, "disagree": 0}, "mean_difference": -0.03, "mean_absolute_difference_as_percent_of_the_mean_size": 0.8, "mean_absolute_difference_in_changes_between_members_as_percent_of_their_mean_size": 15.4}}}, {"quantity": "shift from the substrate's own line, of a surface atom that the species has changed, in eV", "methods_and_checks": ["Plane-wave PAW DFT in VASP 6.6.1, as the difference of total energies with and without a core hole, corrected on a surface for the hole's periodic images. Each functional takes the same structure, which r²SCAN+rVV10 in our DFT code relaxed, mostly from a learned potential's proposal. Each element's binding energies are tied to one measured line, so the functionals' agreement on their size shows little, and it's their changes between members that test them. The runs have a frozen core, and on our test molecules r²SCAN's 2p shifts of Al, Si, P and S were on average 6 to 7% larger than all-electron PySCF's, by up to 0.6 eV, and some metals' were off by as large a share or more. A small shift whose initial- and final-state parts nearly cancel can be off by a larger one. A member with unlike atoms of an element gives the sort that its note names. Unless the quantity names an element, that atom can be of another element from one member to the next, as the one that binds comes first. Outside metals each face has its own zero, its vacuum level, so a change of binding energy between faces includes that of their potentials, and spectra wouldn't show it as it stands. Members can differ in their site and coverage, and their own records have the known errors."], "members": [{"member": "AlN(0001), with NH₂ on three in four of the top Al atoms and NH₃ on the rest", "note": "1s of surface N bonded to 2 H and Al, and to B of the species; its own record has a doubt; its sort is unchecked against measurements. Its polar slab has a field that, by a PBEsol test of one ending, lowers the top's lines against the substrate's own by roughly 0.55 eV, which can be most of a shift.", "r²SCAN": 1.98, "HSE06": 1.98, "PBEsol": 1.83}, {"member": "β-Si₃N₄(0001) with 6.0 NH₂ and 6.0 NH per nm²", "note": "1s of surface N bonded to 2 H and Si, and to B of the species; its sort is unchecked against measurements", "r²SCAN": 3.07, "HSE06": 3.12, "PBEsol": 2.88}, {"member": "TiN(111), with a full layer of NH in the places of the next N", "note": "1s of surface N bonded to H and 3 Ti, and to B of the species; its own record has a doubt; its sort is unchecked against measurements", "r²SCAN": 0.3, "RPBE": 0.22, "PBEsol": 0.16}], "agreement": {"margin": 0.1, "all methods": {"on_each_member's_sign": {"agree": 3, "disagree": 0}, "on_each_pair's_order": {"agree": 3, "disagree": 0}}, "PBEsol against r²SCAN": {"on_each_member's_sign": {"agree": 3, "disagree": 0}, "on_each_pair's_order": {"agree": 3, "disagree": 0}, "mean_difference": -0.16, "mean_absolute_difference_as_percent_of_the_mean_size": 9.0, "mean_absolute_difference_in_changes_between_members_as_percent_of_their_mean_size": 1.8}, "HSE06 against r²SCAN": {"on_each_member's_sign": {"agree": 2, "disagree": 0}, "on_each_pair's_order": {"agree": 1, "disagree": 0}, "mean_difference": 0.025, "mean_absolute_difference_as_percent_of_the_mean_size": 1.0, "mean_absolute_difference_in_changes_between_members_as_percent_of_their_mean_size": 4.6}}}]}